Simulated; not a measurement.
{"formula": "ZrTi2Rh", "space_group": "Immm", "property": "electric field gradients and quadrupole couplings", "method": {"name": "r²SCAN", "program": "dft", "known_error": "In our tests on 74 crystals, none a known magnet or with a U, 83 quadrupole couplings lay typically 10% from the measured ones, but small ones can be far off, and in four salts with nearly degenerate d orbitals Fe's Mössbauer splittings were mostly 1.6 to 3 times too large."}, "notes": ["The gradients are for atoms at rest. Vzz is the tensor's principal value of largest size. A coupling is the size of eQVzz/h, for the isotope's tabulated quadrupole moment Q (Stone, IAEA, INDC(NDS)-0833, 2021).", "The gradients are those of the magnetic state, whose order, uneven filling of the orbitals or slight distortion can give a site a gradient or an asymmetry that the structure's symmetry forbids. Where it makes a site's atoms differ, the largest is given. An NQR line leaves out the hyperfine field of that order, which would split it.", "The remaining notes are on the crystal's structure and ground state.", "r²SCAN can give a metal moments that are too large, or that the real one lacks, and can choose the wrong order."], "caution": "Some of these results are doubtful; see the notes after them.", "structure": {"cell": {"a": 3.265, "b": 4.453, "c": 9.527}, "sites": [["Zr", "2a", 0, 0, 0], ["Ti", "4j", 0.5, 0, 0.2664], ["Rh", "2c", 0.5, 0.5, 0]], "relaxed_in": "r²SCAN", "starting_structure": "a calculated one from the Alexandria database"}, "values": {"sites": {"Zr": {"Vzz_1e21_V_per_m2": -3.42, "asymmetry": 1.0, "isotope": "91Zr", "quadrupole_coupling_size_MHz": 14.5, "highest_NQR_line_MHz": 3.85}, "Ti": {"Vzz_1e21_V_per_m2": -2.18, "asymmetry": 0.88, "Vzz_axis": "along a", "isotope": "49Ti", "quadrupole_coupling_size_MHz": 13.0, "highest_NQR_line_MHz": 2.56}, "Rh": {"Vzz_1e21_V_per_m2": 5.56, "asymmetry": 0.99}}}, "ground_state": {"method": "r²SCAN", "program": "dft", "energy_above_hull_meV_per_atom": 83, "magnetic_order": "antiferromagnetic", "kind_of_order_is_decided_in_this_method": false}, "notes_on_the_results": {"notes": ["At Zr and Rh, a coarser mesh of k-points may change the gradient by up to a quarter, or by 0.04 × 10²¹ V/m² where it is small.", "Where the asymmetry is near 1, Vzz's sign and axis say little.", "The remaining notes are on the crystal's structure and ground state.", "The magnetic order is undecided, since the lowest states are too close to rank with confidence."]}, "run_times": {"this_property": ["r²SCAN single point with electric field gradients, 2 runs (8 atoms, spin-polarised): 26 s (1,320 k-points) and 61 s (2,808 k-points) on 16 vCPUs (AMD EPYC)."]}}